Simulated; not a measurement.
{"film": "amorphous In–Zn oxide (In:Zn = 1:1)", "defect": "one H in an oxygen vacancy", "method": "Plane-wave PAW DFT in VASP 6.6.1, with the potentials In_d, Ga_d_GW, Zn, O and H, at 450 eV, in a periodic amorphous cell of about 72 metal atoms, made self-consistent at the one k-point (¼, ¼, ¼). Each run begins with a rough one in PBEsol, which in a charged cell gives a BRMIX warning, as it starts from neutral atoms. Every run is a single point at a structure that r²SCAN relaxed in our DFT code, in a cell that a learned potential had quenched. A defect's structure is a minimum from a search about one site. It needn't be the lowest there, nor its charge the stable one. The cell has one defect for about 100 O, and a uniform background cancels any charge. Its O are matched to the perfect film's by the least movement, which also names any vacant site, and a distance from the defect is from the nearest of that site and its H. r²SCAN and LAK are meta-GGAs, and HSE06 is a screened hybrid. A shift is a core electron's binding energy, as XPS sees it, less its element's mean in the perfect cell. An initial-state shift has no hole, and is that of the depth of r²SCAN's 1s level, for the metals too. A shift with the hole comes from the cost in total energy of taking an electron from one atom's O 1s, In 3d, Ga 2p or Zn 2p shell and out of the cell, while the valence electrons relax, without spin, and the atoms and the other core electrons are held. That cost less the 1s level's depth is set against its mean over eight O, or two atoms of that metal, drawn at random from the perfect cell, and the difference is added to the initial-state shift. A defect's cell is aligned with the perfect one on the levels of the half of the atoms that lie furthest from the defect. The atoms described are any hydroxyl's O, the nearest metal to any H on metal and, where electrons are trapped, the nearby metal or pair of metals whose spheres gain most s electrons in r²SCAN. Beside an H, those must also match the metals that hold the electrons in our DFT code. If that leaves no O or no metal, the most changed one is added, which is that within 4 Å whose 1s level the defect moves most, up or down. In, Ga and Zn count as bonded to O within 2.65, 2.35 and 2.5 Å, and to H within 2.45, 2.2 and 2.25, and H to O within 1.3.", "film's_making": "The film is modelled by 7 cubic, periodic and stoichiometric cells of 162 atoms, with no surface and no hydrogen of their own. A learned potential cooled each from a melt, at 10 K/ps from 1,900 to 700 K, at no pressure. 5 more of this film's cells were dropped for beginning to crystallise. r²SCAN relaxed the cells to zero pressure, though a cube keeps a shear stress of about 1 GPa, and aged them: it put a vacancy (neutral, and +2) or a proton at each O, or a hydride beside each metal atom, relaxed, undid that and relaxed again, and kept any form that was over 0.04 eV lower with no O–O or metal–metal bond. A wider search can still find lower ones. A sputtered or ALD film isn't made so, and its structure may differ.", "known_errors": "An initial-state shift can have the wrong sign beside a defect: in our first 450 or so defects, r²SCAN's hole added 0.4 to 1.0 eV at a hydroxyl, and took 0.3 to 1.0 eV from a metal with trapped electrons, 0.2 ± 0.1 from a hydride's metal and 0.1 ± 0.2 from an O beside a vacancy. Beside a charged defect that was alone, with no free carriers, the shifts would be roughly 0.2 eV higher for each positive charge and lower for each negative one, which can be 100% of them, and that isn't added. The few drawn atoms leave the zero of the shifts with a hole unsure by about 0.04 eV, or 8% of a shift of 0.5 eV. In five defects' cells, a cutoff of 600 eV or four k-points moved r²SCAN's shifts by at most 0.01 eV, or 2% of their mean size. Between gases, such shifts were within about 5% of those of PySCF with all electrons, though each metal had only two or three gases. No larger cell was tried, and no second code has repeated a film.", "lab_check": "Against hydroxyls' measured O 1s shifts in eight crystalline hydroxides and oxyhydroxides, r²SCAN's were 14% (0.16 eV) off on average, mostly too small, which passes our bar of 25%. LAK's and HSE06's were 12% off. In amorphous InGaZnO₄, ZnGa₂O₄ and ZnAl₂O₄, seven separations of O 1s from a metal's line, less the same in that metal's own oxide, were 92% (0.23 eV) off in r²SCAN, which misses that bar, though the sources themselves scatter by 0.1 to 0.3 eV. The shifts of metal–metal bonds in GaSe and InSe had the right sign and were 33% too small, but are too few for a test. No shift at a vacancy or a hydride was checked.", "series": "XPS shifts: single H atoms in oxygen vacancies in amorphous In–Zn oxide (In:Zn = 1:1)", "cell": {"name": "cell 3, site 90", "atoms_with_no_defect": "In36 Zn36 O90", "side_Å": 12.68, "film's_density_g/cm³": 6.32}, "charge": "+1", "hydrogen_is": "H on metal", "metals_about_the_vacant_site_in_the_perfect_film": "InZn3", "atoms_within_4_Å_of_the_defect_or_described_below,_by_their_numbers_in_this_cell,_xyz_in_Å": "the vacant site: -0.16 0.41 -0.54; H 161: 0.00 0.00 0.00; Zn 64: -1.17 1.09 0.71; In 34: 1.92 -0.35 -0.28; O 113: -1.20 1.01 -2.26; Zn 69: -0.40 2.65 -1.43; Zn 66: -1.83 -0.76 -1.92; O 86: -0.14 2.75 0.56; O 143: 1.76 -0.98 1.83; O 104: 1.93 0.42 -2.44; O 88: -0.48 -2.85 0.13; O 130: -1.08 0.88 2.67; O 142: -3.05 1.17 0.08; O 112: 2.67 1.68 0.03; Zn 46: 0.89 0.46 3.03; O 101: -0.41 -1.63 -3.06; In 20: 0.16 0.57 -3.81; O 81: 2.13 -2.26 -1.23; In 0: 0.61 -2.70 2.15; Zn 59: 1.74 2.78 1.29; In 31: -2.37 -2.43 0.98; O 129: -3.11 -1.57 -0.75; In 32: 0.33 -3.12 -1.89; Zn 43: -3.42 2.00 -1.70; O 106: 1.17 3.66 -2.04; O 146: -2.18 3.46 -1.93; In 14: 2.93 2.38 -1.99; O 128: -1.35 -2.48 2.79", "atoms": [{"line": "O 1s of atom 113", "is": "the most changed O within 4 Å", "neighbours_(and_how_many_O_each_metal_has)": "Zn at 1.91 Å (4 O), Zn at 2.00 Å (4 O), In at 2.11 Å (6 O)", "from_the_defect_Å": 2.09, "in_the_perfect_film": "Zn at 1.95 Å (4 O), Zn at 1.97 Å (5 O), Zn at 2.16 Å (5 O), In at 2.17 Å (6 O)", "moved_from_there_Å": 0.79, "initial-state_shift_in_r²SCAN_eV": -0.31, "of_which_the_change_from_the_perfect_film_eV": 0.33, "shift_with_the_hole_eV": {"r²SCAN": -0.44, "LAK": -0.46, "HSE06": -0.46}}, {"line": "Zn 2p of atom 64", "is": "the nearest metal to an H on metal", "neighbours": "O at 1.96, 1.97 and 1.98 Å; H at 1.76 Å; nearest metal Zn at 2.76 Å", "from_the_defect_Å": 1.76, "in_the_perfect_film": "O at 1.93, 1.98, 1.98 and 1.98 Å; nearest metal Zn at 2.64 Å", "moved_from_there_Å": 0.22, "initial-state_shift_in_r²SCAN_eV": 0.51, "of_which_the_change_from_the_perfect_film_eV": 0.54, "shift_with_the_hole_eV": {"r²SCAN": 0.1, "LAK": 0.06, "HSE06": 0.12}}], "other_atoms_within_4_Å": {"columns": "the atom (and its neighbours), its distance from the defect in Å, its initial-state shift in r²SCAN, and the change in that from the perfect film, in eV", "rows": ["In 34 (5 O and 1 H, was 6 O) 1.97 0.29 0.24", "Zn 69 (4 O) 2.42 0.13 -0.05", "Zn 66 (4 O) 2.46 0.22 0.47", "O 86 (InZn3) 2.59 -0.14 0.25", "O 143 (In3Zn) 2.72 0.47 -0.06", "O 104 (In3Zn) 2.82 0.37 0.07", "O 88 (In4) 2.89 -0.17 -0.01", "O 130 (Zn4) 3.01 0.26 -0.06", "O 142 (InZn3) 3.05 0.11 0.07", "O 112 (In3Zn) 3.15 0.35 0.00", "Zn 46 (4 O) 3.19 -0.02 -0.08", "O 101 (In3Zn) 3.25 -0.05 0.01", "In 20 (6 O) 3.29 -0.08 -0.14", "O 81 (In3Zn) 3.34 0.31 -0.01", "In 0 (5 O) 3.51 0.25 -0.06", "Zn 59 (4 O) 3.52 0.10 0.01", "In 31 (5 O) 3.53 -0.32 -0.08", "O 129 (In2Zn2) 3.56 0.04 0.02", "In 32 (5 O) 3.66 -0.21 -0.02", "Zn 43 (4 O, was 5 O) 3.81 -0.05 0.22", "O 106 (In2Zn2) 3.82 0.08 -0.01", "O 146 (Zn4) 3.92 -0.15 0.04", "In 14 (6 O) 3.94 0.13 0.04", "O 128 (In2Zn) 3.97 -0.51 0.02"]}, "initial-state_shifts_in_r²SCAN_of_the_cell's_89_O": {"mean_change_from_the_perfect_film_of_the_14_within_4_Å_eV": 0.05, "greatest_eV": {"here": 0.84, "at_the_same_sites_in_the_perfect_film": 0.83}, "number_over_+0.8_eV": {"here": 1, "at_the_same_sites_in_the_perfect_film": 1}}, "rough_addition_to_the_shifts_beside_the_defect_if_it_were_alone,_with_no_background_or_free_carriers,_as_a_point_charge_in_the_film's_calculated_static_permittivity_eV": 0.18, "mean_seconds_for_one_hole_on_16_vCPUs,_with_the_last_two_starting_from_r²SCAN's_orbitals": {"the start in PBEsol": 232, "r²SCAN": 566, "LAK": 582, "HSE06": 2252}, "run_times": ["r²SCAN ground state, with core levels and field gradients, in VASP, 2 runs (162 atoms): 647 to 851 s each on 16 vCPUs (AMD EPYC).", "single points with a core hole in r²SCAN, then LAK, then HSE06, in VASP, 2 runs (162 atoms): 3,169 to 4,100 s each on 16 vCPUs (AMD EPYC).", "LAK ground state, with core levels and field gradients, in VASP (162 atoms): 755 s on 16 vCPUs (AMD EPYC).", "HSE06 ground state, with core levels and field gradients, in VASP (162 atoms): 2,554 s on 16 vCPUs (Intel Xeon)."]}